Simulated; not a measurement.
{"formula": "VNi", "space_group": "Pmma", "property": "orbital make-up of the electronic states", "method": {"name": "r²SCAN, with Löwdin's projections of the states", "program": "our DFT code", "known_error": "In our tests on 61 crystals, our DFT code and VASP agreed within 0.05 eV on a centre and 1 point on a share nine times in ten, but another choice of orbitals often changes a share by 10 to 60% of itself, and typically moves a centre by 0.1 eV, or by 0.3 for an early metal's d and 0.7 for a metal's p."}, "notes": ["Our DFT code projects the states on free atoms' orbitals, made orthogonal by Löwdin's method, and our own script averages over energy, so counts and shares are approximate.", "A shell's centre is the mean energy of the middle 80% of its filled states, over all its element's atoms, and its marks are the means around their 10% and 90% points. Its count includes its share of the bonds, so a formally empty shell has one too.", "Energies are from the Fermi level, and states are counted down to −12 eV, or −17 for V 3d. A shell may have gaps between its marks, so its centre is a mean and needn't be a level. Weight in a distant band can pull a mark far out, and the centre too.", "Densities of states are of both spins, and are converged to about 5%, except beside narrow peaks and in dips. Those at the Fermi level are averaged over about 0.1 eV, so beside a steep edge they take in its tail.", "The rest of the states lies in shells that aren't named, such as most elements' outer s, or in no orbital, as between the atoms. Most metals' empty p shells aren't projected on, so their neighbours' counts and shares take in part of that weight.", "The remaining notes are on the crystal's structure and ground state.", "r²SCAN can give a metal moments that are too large, or that the real one lacks, and can choose the wrong order."], "structure": {"cell": {"a": 4.173, "b": 2.503, "c": 4.512}, "sites": [["V", "2e", 0.25, 0, 0.1786], ["Ni", "2f", 0.25, 0.5, 0.6635]], "relaxed_in": "r²SCAN", "starting_structure": "a calculated one from the Alexandria database"}, "values": {"filled_shells": {"V 3d": {"electrons_per_atom": 4.0, "centre_eV": -1.94, "lower_mark_eV": -4.1, "upper_mark_eV": -0.4}, "Ni 3d": {"electrons_per_atom": 8.8, "centre_eV": -2.38, "lower_mark_eV": -3.8, "upper_mark_eV": -1.0}}, "states_at_the_fermi_level_per_eV_per_atom": 0.58, "mean_states_per_eV_per_atom_in_ranges_from_the_fermi_level": {"−1.5 to 0 eV": 1.31, "−0.3 to 0 eV": 0.87, "0 to 0.3 eV": 0.57, "0 to 1.5 eV": 0.93}, "shares_at_the_fermi_level_percent": {"V 3d": 55, "Ni 3d": 33, "the rest": 11}, "states_at_the_fermi_level_per_eV_per_atom_of_its_element": {"V 3d": 0.65, "Ni 3d": 0.39}}, "ground_state": {"method": "r²SCAN", "program": "our DFT code", "energy_above_hull_meV_per_atom": 9, "magnetic_order": "antiferromagnetic"}, "notes_on_the_results": {"notes": ["Within 1.5 eV of the Fermi level the density of states, per eV and atom and averaged over about 0.1 eV, is highest (1.73) at the lower end of that range. Within 1.5 eV of the Fermi level it is lowest (0.53) at +0.10 eV.", "The remaining notes are on the crystal's structure and ground state.", "The crystal's relaxation began in space group P2_1/m with 4 atoms in the primitive cell, and ended within 0.03 Å of the higher symmetry of space group Pmma."]}, "run_times": {"this_property": ["Our DFT code, r²SCAN single point with density of states (8 atoms, 504 k-points, 3,120-point k-mesh for the density of states, spin-polarised): 37 s on 16 vCPUs (AMD EPYC)."]}}